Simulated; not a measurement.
{"formula": "Sr3Zn8In3", "space_group": "Immm", "property": "relaxed structure and formation energy", "method": {"name": "r²SCAN", "program": "dft", "known_error": "On alloys and other crystals with few anions or none in our tests, it missed measured formation enthalpies by 0.05 eV per atom and volumes by 1.5% on average. Its competing phases and elements may have used any of our builds. Put on one zero, their energies agreed within 0.13 meV per atom in nine of ten, but about one magnetic run in fifty ended in another state."}, "notes": ["A learned potential took the relaxation's first steps, and DFT finished it. No distortion of lower symmetry was looked for, except any that an order of spins or orbitals brings, so the crystal may be unstable against one.", "The hull is built from a list of measured and predicted phases of these elements, in the same method. Most of those were relaxed by a learned potential and then loosely by DFT, which in a few left the potential's cell as it was.", "The states at the Fermi level are averaged over about 0.1 eV.", "A label such as Sr1 counts that element's sites, in the structure's order.", "The formation energy is relative to fcc Sr (ferromagnetic in r²SCAN, unlike the real metal; the moments lower that metal by about 8 meV per Sr atom), hcp Zn and tetragonal In.", "Our list of phases has no other structure of this formula, so none was compared."], "structure": {"cell": {"a": 4.521, "b": 9.895, "c": 13.732}, "sites": [["Sr", "2a", 0, 0, 0], ["Sr", "4i", 0, 0, 0.3029], ["Zn", "8l", 0, 0.2646, 0.1515], ["Zn", "8l", 0, 0.367, 0.3324], ["In", "2d", 0.5, 0, 0.5], ["In", "4h", 0, 0.2188, 0.5]], "relaxed_in": "r²SCAN", "before_relaxation": {"source": "a calculated one from the Alexandria database", "space_group": "Immm", "cell": {"a": 4.566, "b": 10.121, "c": 13.772}, "sites": [["Sr", "2a", 0, 0, 0], ["Sr", "4i", 0, 0, 0.3035], ["Zn", "8l", 0, 0.2679, 0.1493], ["Zn", "8l", 0, 0.3682, 0.3314], ["In", "2d", 0.5, 0, 0.5], ["In", "4h", 0, 0.22, 0.5]]}}, "values": {"formation_energy_eV_per_atom": -0.288, "energy_above_hull_meV_per_atom": 85, "cohesive_energy_eV_per_atom": 2.03, "band_gap_eV": 0.0, "states_at_fermi_level_per_eV_per_atom": 0.4, "unenhanced_sommerfeld_coefficient_mJ_per_K2_per_mol_of_atoms": 0.95, "density_g_per_cm3": 6.11, "volume_Å3_per_atom": 21.94, "magnetic_order": "none", "dimensions_of_bonding": 3, "is_polar": false, "nearest_neighbours_Å": {"Zn–Zn": 2.62, "Zn–In": 2.73, "Sr–Zn": 3.21}, "neighbours": {"Sr1": "12 Zn (4 at 3.34 and 8 at 3.48 Å) and 4 In at 3.59 Å", "Sr2": "12 Zn at 3.21 to 3.65 Å and 4 In (2 at 3.47 and 2 at 3.53 Å)", "Zn1": "3 Zn (2 at 2.62 and 1 at 2.68 Å), 3 In (2 at 3.08 and 1 at 3.12 Å) and 4 Sr (2 at 3.31 and 2 at 3.34 Å)", "Zn2": "4 Zn (2 at 2.62, 1 at 2.63 and 1 at 2.68 Å), 1 In at 2.73 Å and 5 Sr (2 at 3.21, 2 at 3.48 and 1 at 3.65 Å)", "In1": "4 Zn at 3.12 Å, 4 In at 3.13 Å and 4 Sr at 3.53 Å [cuboctahedron]", "In2": "6 Zn (2 at 2.73 and 4 at 3.08 Å, the nearest two 115° apart), 2 In at 3.13 Å and 4 Sr (2 at 3.47 and 2 at 3.59 Å)"}, "lowest_mixture_of_other_formulas": [{"formula": "SrZn5", "space_group": "Pnma", "share_of_atoms": 0.615, "formation_energy_eV_per_atom": -0.26, "structure_is_from": "the Materials Project"}, {"formula": "SrIn2", "space_group": "P6_3/mmc", "share_of_atoms": 0.321, "formation_energy_eV_per_atom": -0.621, "structure_is_from": "the Materials Project"}, {"formula": "Sr4Zn51", "space_group": "R-3", "share_of_atoms": 0.063, "formation_energy_eV_per_atom": -0.219, "structure_is_from": "the Materials Project"}], "energy_above_that_mixture_meV_per_atom": 85}, "notes_on_the_results": {"notes": ["No lower state came from starting with parallel spins."]}, "run_times": {"relaxation_and_ground_state": ["The learned potential PET-MAD, first guess at the structure, which DFT may not use (14 atoms): 13 s on 4 vCPUs (AMD EPYC).", "r²SCAN single point, 2 runs (14 atoms): 16 s (135 k-points, light settings) and 25 s (45 k-points, spin-polarised) on 4 vCPUs (AMD EPYC).", "r²SCAN single point, 3 runs (14 atoms): from 10 s to 14 s (both of those: 135 k-points, spin-polarised, light settings) on 16 vCPUs (AMD EPYC), summing to 37 s.", "r²SCAN relaxation (14 atoms, 135 k-points, 6 steps): 18 s on 16 vCPUs (AMD EPYC).", "r²SCAN single point with band energies (14 atoms, 135 k-points, bands at 148 k-points): 17 s on 16 vCPUs (AMD EPYC).", "Together these used 23 vCPU-minutes."]}}